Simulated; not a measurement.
{"formula": "W3FeB3", "space_group": "Cmcm", "property": "magnetic moments under pressure", "method": {"name": "r²SCAN, from cells of slightly less and more volume with the shape and atoms relaxed, at 0 K", "program": "dft", "known_error": "In our tests of r²SCAN on three strongly magnetic metals, the net moment's fall with pressure was within 12% of the measured one in two of them, but three times too small in YFe₂, and in 29 crystals whose d ln m/d ln V was 1 or more, another meta-GGA found no magnetic order in half, and typically differed by a factor of two in the rest."}, "notes": ["The values leave out spin–orbit coupling.", "The remaining notes are on the crystal's structure and ground state.", "r²SCAN puts the magnetic metals Cr, Fe and Co too low in energy beside many of their compounds, so one that has been made can seem unstable, most of all where that element is among its competing phases.", "r²SCAN can give a metal moments that are too large, or that the real one lacks, and can choose the wrong order."], "values": {"log_moment_slope_with_log_volume": 2.81, "hydrostatic_bulk_modulus_GPa": 336}, "structure": {"cell": {"a": 3.135, "b": 8.494, "c": 10.868}, "sites": [["W", "4c", 0, 0.0036, 0.25], ["W", "8f", 0, 0.2915, 0.1075], ["Fe", "4a", 0, 0, 0], ["B", "4c", 0, 0.7114, 0.25], ["B", "8f", 0, 0.4089, 0.6059]], "relaxed_in": "r²SCAN", "starting_structure": "a guess, made by putting other elements into another crystal's structure, and relaxing or resizing it with learned potentials"}, "ground_state": {"method": "r²SCAN", "program": "dft", "energy_above_hull_meV_per_atom": 5, "magnetic_order": "ferromagnetic"}, "notes_on_the_results": {"notes": ["With 2% less and more volume (steps of 0.02 in ln V), and the shape and atoms relaxed, in the same magnetic order, the pressure changes by +7.03 and −6.40 GPa, which is a bulk modulus of 336 GPa. Each 1% of volume changes a by 0.35%, b by 0.30% and c by 0.35%.", "The integral of the spin density's size, which is 0.30 μB per atom, changes by −5.43% when squeezed and by +5.82% when stretched, so d ln m/d ln V is 2.81. The net moment changes by −0.068 and +0.075 μB per formula unit."]}, "run_times": {"this_property": ["r²SCAN relaxation in a fixed cell, 6 runs (14 atoms, 648 k-points, spin-polarised): from 36 s (3 steps) to 45 s (4 steps) on 16 vCPUs (AMD EPYC), summing to 4.0 min."]}}